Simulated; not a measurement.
{"title": "P in place of Ge, by its depth in Cl-covered Ge(001)-2×1", "sort": "surface segregation", "process": "epitaxy on Ge from the vapour, or its doping, pretreatment or contamination", "equation": "P (deep) + Ge (shallow) → P (shallow) + Ge (deep)", "surface": "Cl-covered Ge(001)-2×1: rows of dimers, four to a cell. Each dangling bond bears Cl.", "series": [{"series": "surface segregation, as the crystal changes (dopant: P; face: (001)-2×1; cover: Cl)", "what_changes": "the crystal", "here": "Ge, in a cell of four dimers"}, {"series": "surface segregation, as the dopant changes (crystal: Ge; face: (001)-2×1; cover: Cl; in a cell of four dimers)", "what_changes": "the dopant", "here": "P"}, {"series": "surface segregation, as the cover changes (dopant: P; crystal: Ge; face: (001)-2×1; in a cell of four dimers)", "what_changes": "the cover", "here": "Cl"}, {"series": "surface segregation, as the face changes (dopant: P; crystal: Ge; cover: Cl)", "what_changes": "the face", "here": "(001)-2×1, in a cell of four dimers"}], "method": {"slab": "The slab has 14 atomic layers, and was built at the bulk's r²SCAN+rVV10 lattice constants. Its lowest two layers are held, as is the underside's ending of H. The top's reconstruction and cover were chosen, and weren't tested against others. The dopant was relaxed from the lattice's sites. No other form, such as an interstitial, was searched for. For this record DFT relaxed all but the 32 held atoms of the slab's 136 (Ge₁₁₁PH₁₆Cl₈), in a periodic cell of 11.31 by 11.31 Å at 90° (1.28 nm²) that is 35 Å high.", "dft": "Plane-wave PAW DFT in our DFT code, with a cutoff of 510 eV (around which the plane waves fade out), a 2×2 mesh of k-points shifted from Γ by 0.5 and 0.5 of a step, Gaussian smearing of 0.02 eV and a dipole correction. Each gas is one molecule in a box, at the same cutoff. Structures were converged on r²SCAN+rVV10's own forces, to 0.03 eV/Å unless a doubt says otherwise, by our optimiser, in which a learned potential only chooses the next point. Each energy is then a single point with a search for lower electronic states, magnetic ones included. The values in HSE06-D3(BJ), rev-vdW-DF2 and RPBE are such single points on r²SCAN+rVV10's structures, and not those methods' own minima or saddles. RPBE has no dispersion term, so can put a state that dispersion binds, as it does a large adsorbed molecule, far too high.", "search": "Each slab was relaxed by DFT from the built lattice, with no search for rebuilt forms, so a lower form may exist."}, "known_errors": ["This sort of step missed our check against measurements. Against 6 measured segregation enthalpies on Si(001) and Ge(001), r²SCAN+rVV10 was off by 0.29 eV on average (53% of their mean size), and too low in 4. On the same structures the error was 0.30 eV (53%) in HSE06-D3(BJ), 0.26 eV (47%) in rev-vdW-DF2, 0.28 eV (51%) in RPBE. Of 9 differences over 0.3 eV between those cases, r²SCAN+rVV10 had the right sign in 8, and was off by 0.39 eV (72%) on average. The references are all one laboratory's, from growth that may not have reached equilibrium, and no compound was checked.", "On our structures, mostly of non-metals, VASP's single points repeated 133 of r²SCAN+rVV10's barriers to 0.008 eV on average (1% of their mean size), and 159 reaction energies to 0.012 eV (1%). A finer k-mesh moved such values by under 0.01 eV on average (under 1%), and by 0.17 eV at most.", "Segregation energies can depend more on the k-mesh than that average, where the dopant gives a carrier. A dopant can also give its carrier to the surface's own states, and its energy then needn't have levelled off by the deep reference's layer.", "Energies are electronic ones, extrapolated to no smearing, with no zero-point, thermal or entropy terms and no spin–orbit coupling. They hold for this slab and coverage, and the slab's size wasn't varied for this case."], "values": [{"quantity": "segregation energy to the top atomic layer", "definition": "The neutral slab's energy with the P atom there, less that with it in the ninth atomic layer, so it's negative where the shallower site is favoured. There is one P atom to 128 Å² of the face, so neither state is the dilute bulk's. In a covered site the P atom starts bonded to that site's Cl.", "eV": {"r²SCAN+rVV10": 0.21, "HSE06-D3(BJ)": 0.21, "rev-vdW-DF2": 0.16, "RPBE": 0.18}, "agreement": "The slab's 3 methods with dispersion agree on the sign, and span 0.05 eV, or 24% of r²SCAN+rVV10's value. RPBE, without dispersion, has the same sign as r²SCAN+rVV10."}, {"quantity": "segregation energy to the second atomic layer", "definition": "As for the value before, at this site.", "eV": {"r²SCAN+rVV10": -0.25, "HSE06-D3(BJ)": -0.24, "rev-vdW-DF2": -0.29, "RPBE": -0.31}, "agreement": "The slab's 3 methods with dispersion agree on the sign, and span 0.05 eV, or 20% of r²SCAN+rVV10's value. RPBE, without dispersion, has the same sign as r²SCAN+rVV10."}, {"quantity": "segregation energy to the third atomic layer (between the dimer rows)", "definition": "As for the value before, at this site.", "eV": {"r²SCAN+rVV10": 0.08, "HSE06-D3(BJ)": 0.11, "rev-vdW-DF2": 0.05, "RPBE": 0.04}, "agreement": "The slab's 3 methods with dispersion agree on the sign, and span 0.06 eV. RPBE, without dispersion, has the same sign as r²SCAN+rVV10."}, {"quantity": "segregation energy to the third atomic layer (under a dimer row)", "definition": "As for the value before, at this site.", "eV": {"r²SCAN+rVV10": -0.23, "HSE06-D3(BJ)": -0.25, "rev-vdW-DF2": -0.25, "RPBE": -0.23}, "agreement": "The slab's 3 methods with dispersion agree on the sign, and span 0.02 eV, or 9% of r²SCAN+rVV10's value. RPBE, without dispersion, has the same sign as r²SCAN+rVV10."}, {"quantity": "segregation energy to the fourth atomic layer (between the dimer rows)", "definition": "As for the value before, at this site.", "eV": {"r²SCAN+rVV10": 0.01, "HSE06-D3(BJ)": 0.05, "rev-vdW-DF2": -0.06, "RPBE": -0.08}, "agreement": "The slab's 3 methods with dispersion disagree on the sign, and span 0.11 eV."}, {"quantity": "segregation energy to the fourth atomic layer (under a dimer row)", "definition": "As for the value before, at this site.", "eV": {"r²SCAN+rVV10": -0.17, "HSE06-D3(BJ)": -0.18, "rev-vdW-DF2": -0.2, "RPBE": -0.19}, "agreement": "The slab's 3 methods with dispersion agree on the sign, and span 0.03 eV, or 18% of r²SCAN+rVV10's value. RPBE, without dispersion, has the same sign as r²SCAN+rVV10."}, {"quantity": "segregation energy to the sixth atomic layer", "definition": "As for the value before, at this site.", "eV": {"r²SCAN+rVV10": -0.04, "HSE06-D3(BJ)": -0.03, "rev-vdW-DF2": -0.09, "RPBE": -0.11}, "agreement": "The slab's 3 methods with dispersion agree on the sign, and span 0.06 eV. RPBE, without dispersion, has the same sign as r²SCAN+rVV10."}, {"quantity": "segregation energy to the top atomic layer, with that site's Cl gone to the gas as ½ Cl₂", "definition": "The energy of the slab with a bare P atom in its top layer and of half a Cl₂ molecule, less that of the wholly covered slab with the P atom in the ninth atomic layer.", "eV": {"r²SCAN+rVV10": 0.66, "HSE06-D3(BJ)": 0.55, "rev-vdW-DF2": 0.75, "RPBE": 0.39}, "agreement": "The slab's 3 methods with dispersion agree on the sign, and span 0.20 eV, or 30% of r²SCAN+rVV10's value. RPBE, without dispersion, has the same sign as r²SCAN+rVV10."}], "notes": ["HSE06-D3(BJ)'s values are less sure, since the program warned of the state “P in the third atomic layer (between the dimer rows)” and the state “P in the ninth atomic layer” (gap may close).", "In HSE06-D3(BJ) the total moment of 6 of the states doesn't fit the number of electrons, since levels are partly filled over the k-points. A state with a gap may lie lower in that method."], "states": {"about": "All of these are r²SCAN+rVV10's, unless a key names another method. An atom's number is its place in the cell, and a bonded neighbour is any atom within about 1.3 times the sum of the covalent radii, which at a saddle can be a mere contact. Bader's charges are left out where their basins were doubtful, and on a slab with covalent bonds between like atoms, where their signs can mislead. Löwdin's are on another scale, and are too positive by the electrons that their orbitals miss, as their mean shows. Atoms' moments are Hirshfeld's. A slab's gap and edges are those of the whole thin slab at its k-points, surface states and underside included, so they aren't the material's own. Those points omit Γ, so they can overstate even the slab's gap, and serve only to compare states. Where a molecule has no bound empty level, its LUMO is a state of its box. The dipole is the whole cell's, and is positive where its positive end is on top.", "each": [{"state": "P in the top atomic layer", "formula": "Ge₁₁₁PH₁₆Cl₈", "forms_relaxed_by_dft": 1, "bonded_neighbours_Å": {"P6": "Cl135 2.03, Ge12 2.38, Ge13 2.38, Ge8 2.49"}, "loewdin_charges_e": {"P6": 0.37, "mean of all atoms": 0.03}, "gap_eV": {"r²SCAN+rVV10": 0.0, "HSE06-D3(BJ)": 0.0}, "dipole_e_Å": -0.78, "positions_Å": "P6 6.22 6.22 25.01; Ge8 7.97 7.97 25.18; Ge12 7.16 4.32 23.94; Ge13 4.32 7.16 23.94; Cl135 5.72 5.72 26.91"}, {"state": "P in the second atomic layer", "formula": "Ge₁₁₁PH₁₆Cl₈", "forms_relaxed_by_dft": 1, "bonded_neighbours_Å": {"P12": "Ge22 2.40, Ge4 2.41, Ge6 2.41, Ge20 2.45"}, "loewdin_charges_e": {"P12": 0.02, "mean of all atoms": 0.03}, "gap_eV": {"r²SCAN+rVV10": 0.0, "HSE06-D3(BJ)": 0.0}, "dipole_e_Å": -0.88, "positions_Å": "Ge4 9.00 3.38 25.14; Ge6 6.21 6.17 25.14; P12 7.18 4.35 23.90; Ge20 5.68 2.85 22.66; Ge22 8.51 5.68 22.42"}, {"state": "P in the third atomic layer (between the dimer rows)", "formula": "Ge₁₁₁PH₁₆Cl₈", "forms_relaxed_by_dft": 1, "bonded_neighbours_Å": {"P20": "Ge27 2.44, Ge26 2.44, Ge9 2.44, Ge12 2.45"}, "loewdin_charges_e": {"P20": 0.07, "mean of all atoms": 0.03}, "moments_muB": {"cell": 0.95}, "gap_eV": {"r²SCAN+rVV10": 0.05, "HSE06-D3(BJ)": 0.1}, "band_edges_from_the_vacuum_eV": {"HSE06-D3(BJ)": {"highest_filled": -5.21, "lowest_empty": -5.11}}, "dipole_e_Å": -0.95, "positions_Å": "Ge9 4.19 1.36 23.94; Ge12 7.13 4.30 23.94; P20 5.66 2.83 22.64; Ge26 7.06 1.43 21.23; Ge27 4.25 4.23 21.23"}, {"state": "P in the third atomic layer (under a dimer row)", "formula": "Ge₁₁₁PH₁₆Cl₈", "forms_relaxed_by_dft": 1, "bonded_neighbours_Å": {"P22": "Ge28 2.39, Ge30 2.39, Ge14 2.41, Ge12 2.41"}, "loewdin_charges_e": {"P22": 0.06, "mean of all atoms": 0.03}, "gap_eV": {"r²SCAN+rVV10": 0.0, "HSE06-D3(BJ)": 0.0}, "dipole_e_Å": -0.91, "positions_Å": "Ge12 7.17 4.34 23.90; Ge14 9.80 6.97 23.90; P22 8.48 5.66 22.38; Ge28 9.89 4.25 21.06; Ge30 7.08 7.07 21.06"}, {"state": "P in the fourth atomic layer (between the dimer rows)", "formula": "Ge₁₁₁PH₁₆Cl₈", "forms_relaxed_by_dft": 1, "bonded_neighbours_Å": {"P27": "Ge35 2.44, Ge38 2.44, Ge21 2.44, Ge20 2.44"}, "loewdin_charges_e": {"P27": 0.05, "mean of all atoms": 0.03}, "gap_eV": {"r²SCAN+rVV10": 0.0, "HSE06-D3(BJ)": 0.0}, "dipole_e_Å": -1.0, "positions_Å": "Ge20 5.64 2.84 22.64; Ge21 2.84 5.64 22.64; P27 4.24 4.24 21.21; Ge35 2.88 2.88 19.72; Ge38 5.61 5.61 19.72"}, {"state": "P in the fourth atomic layer (under a dimer row)", "formula": "Ge₁₁₁PH₁₆Cl₈", "forms_relaxed_by_dft": 1, "bonded_neighbours_Å": {"P30": "Ge22 2.39, Ge24 2.39, Ge38 2.40, Ge40 2.40"}, "loewdin_charges_e": {"P30": 0.08, "mean of all atoms": 0.03}, "gap_eV": {"r²SCAN+rVV10": 0.0, "HSE06-D3(BJ)": 0.0}, "dipole_e_Å": -0.98, "positions_Å": "Ge22 8.47 5.67 22.37; Ge24 5.67 8.47 22.37; P30 7.07 7.07 21.04; Ge38 5.65 5.65 19.72; Ge40 8.49 8.49 19.72"}, {"state": "P in the sixth atomic layer", "formula": "Ge₁₁₁PH₁₆Cl₈", "forms_relaxed_by_dft": 1, "bonded_neighbours_Å": {"P44": "Ge52 2.41, Ge36 2.42, Ge38 2.42, Ge54 2.43"}, "loewdin_charges_e": {"P44": 0.07, "mean of all atoms": 0.03}, "gap_eV": {"r²SCAN+rVV10": 0.0, "HSE06-D3(BJ)": 0.0}, "dipole_e_Å": -1.06, "positions_Å": "Ge36 8.41 2.77 19.69; Ge38 5.60 5.58 19.69; P44 7.04 4.21 18.31; Ge52 5.66 2.83 16.89; Ge54 8.45 5.62 16.92"}, {"state": "P in the ninth atomic layer", "formula": "Ge₁₁₁PH₁₆Cl₈", "forms_relaxed_by_dft": 1, "bonded_neighbours_Å": {"P70": "Ge59 2.41, Ge76 2.42, Ge77 2.42, Ge62 2.43"}, "loewdin_charges_e": {"P70": 0.06, "mean of all atoms": 0.03}, "moments_muB": {"cell": 0.79}, "gap_eV": {"r²SCAN+rVV10": 0.03, "HSE06-D3(BJ)": 0.08}, "dipole_e_Å": -1.14, "positions_Å": "Ge59 4.27 4.27 15.42; Ge62 7.07 7.07 15.47; P70 5.68 5.68 14.04; Ge76 7.07 4.26 12.66; Ge77 4.26 7.06 12.66"}, {"state": "P in the top atomic layer, without that site's Cl", "formula": "Ge₁₁₁PH₁₆Cl₇", "forms_relaxed_by_dft": 1, "bonded_neighbours_Å": {"P6": "Ge12 2.37, Ge13 2.37, Ge8 2.42"}, "loewdin_charges_e": {"P6": -0.06, "mean of all atoms": 0.03}, "gap_eV": {"r²SCAN+rVV10": 0.99, "HSE06-D3(BJ)": 1.36}, "band_edges_from_the_vacuum_eV": {"r²SCAN+rVV10": {"highest_filled": -6.17, "lowest_empty": -5.17}, "HSE06-D3(BJ)": {"highest_filled": -6.39, "lowest_empty": -5.03}}, "dipole_e_Å": -1.03, "positions_Å": "P6 6.11 6.11 25.32; Ge8 7.82 7.82 25.14; Ge12 7.09 4.45 23.94; Ge13 4.45 7.09 23.94"}, {"state": "Cl₂ in the gas", "formula": "Cl₂", "bonded_neighbours_Å": {"Cl1": "Cl2 1.99"}, "loewdin_charges_e": {"Cl1": 0.05, "mean of all atoms": 0.05}, "homo_lumo_gap_eV": {"r²SCAN+rVV10": 3.47, "HSE06-D3(BJ)": 4.75}}]}, "run_times": ["r²SCAN+rVV10 relaxation in our DFT code, with the learned potential PET-MAD choosing the steps, 8 runs (136 atoms): 330 to 485 s each on 32 vCPUs (AMD EPYC, Intel Xeon).", "r²SCAN+rVV10 single point in our DFT code, with a search for lower electronic states, 8 runs (136 atoms): 201 to 448 s each on 32 vCPUs (AMD EPYC, Intel Xeon).", "r²SCAN+rVV10 relaxation in our DFT code, with the learned potential PET-MAD choosing the steps (135 atoms): 186 s on 16 vCPUs (AMD EPYC).", "r²SCAN+rVV10 single point in our DFT code, with a search for lower electronic states (135 atoms): 552 s on 16 vCPUs (AMD EPYC).", "r²SCAN+rVV10 relaxation of a molecule in our DFT code, with the learned potential PET-MAD choosing the steps (2 atoms): 25 s on 8 vCPUs (AMD EPYC).", "r²SCAN+rVV10 single point of a molecule in our DFT code, with a search for lower electronic states (2 atoms): 19 s on 8 vCPUs (AMD EPYC).", "rev-vdW-DF2 single point in our DFT code, with a search for lower electronic states, 8 runs (136 atoms): 121 to 260 s each on 32 vCPUs (AMD EPYC, Intel Xeon).", "RPBE single point in our DFT code, with a search for lower electronic states, 8 runs (136 atoms): 125 to 484 s each on 32 vCPUs (AMD EPYC).", "HSE06-D3(BJ) single point in our DFT code, with a search for lower electronic states, 9 runs (135 to 136 atoms): 36 to 49 s each on one H200.", "rev-vdW-DF2 single point in our DFT code, with a search for lower electronic states (135 atoms): 429 s on 16 vCPUs (AMD EPYC).", "RPBE single point in our DFT code, with a search for lower electronic states (135 atoms): 432 s on 16 vCPUs (AMD EPYC).", "rev-vdW-DF2 single point of a molecule in our DFT code, with a search for lower electronic states (2 atoms): 15 s on 8 vCPUs (Intel Xeon).", "RPBE single point of a molecule in our DFT code, with a search for lower electronic states (2 atoms): 8 s on 8 vCPUs (Intel Xeon).", "HSE06-D3(BJ) single point of a molecule in our DFT code, with a search for lower electronic states (2 atoms): 13 s on 8 vCPUs (Intel Xeon).", "ωB97M-V single point of a molecule in our DFT code, with a search for lower electronic states (2 atoms): 32 s on 8 vCPUs (Intel Xeon)."]}